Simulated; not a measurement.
{"series": "Knocking atoms off Si(111), with one H on each top Si atom, then modified (H replaced by F: 3 in the cell, or 2.6 per nm²), along the normal", "what_changes": "the kicked atoms", "about": "These values are gathered from the members' own records, and the series may have further members that aren't given here. A pair of members is compared in the methods that have both. The methods disagree on it if two put it in opposite orders, each by more than any stated margin, and it's otherwise too close to tell if one is within that margin. Signs are counted likewise. A percentage is null where the mean size is within the margin. Agreement between methods doesn't show that they're right.", "quantities": [{"quantity": "the least kick that takes it off, in eV", "methods_and_checks": ["Molecular dynamics in r²SCAN in VASP, on few k-points, with each threshold found to within 3%. Where surfaces are compared, each has one site, chosen for its few bonds to the host, and beside a foreign atom if any is. It needn't be the easiest site. A group's atoms all get the same velocity, and the threshold for a recoil of just one of them could be quite different. A sample was searched again in other functionals. Three thresholds in r²SCAN were checked against electron-beam damage. A threshold's largest part is the energy to free an atom, which was checked by 24 elements' cohesive energies, without zero-point or spin–orbit terms. In r²SCAN those are a mean of 0.36 eV (6%) off, and the differences between elements 0.51 eV (25%), of which 94% have the right sign. The three thresholds meet the marks that were set beforehand, but those differences miss theirs, of 20%, so a comparison between elemental solids is rough."], "members": [{"member": "F from atom 41, with 1 bond to Si", "r²SCAN": 6.53}, {"member": "SiF from atom 37, with 3 bonds to Si", "r²SCAN": 7.48}]}, {"quantity": "the frozen removal energy, in eV", "methods_and_checks": ["In VASP, on few k-points. The energy to take the kicked atoms far away with every atom frozen, theirs and the slab's, as single points on the r²SCAN structure. The slab and the free atoms are each neutral, and each the lowest that a few starting spins led to. The other methods start from r²SCAN's electronic states, and only rVV10 has long-range dispersion. Nothing relaxes, so it's more than a desorption energy. It can't be measured."], "members": [{"member": "F from atom 41, with 1 bond to Si", "r²SCAN": 5.81, "r²SCAN+rVV10": 5.85, "PBEsol": 6.17, "RPBE": 5.58, "HSE06": 5.69}, {"member": "SiF from atom 37, with 3 bonds to Si", "r²SCAN": 6.27, "r²SCAN+rVV10": 6.45, "PBEsol": 6.09, "RPBE": 5.37, "HSE06": 6.39}], "agreement": {"margin": 0.1, "all methods": {"on_each_member's_sign": {"agree": 2, "disagree": 0}, "on_each_pair's_order": {"agree": 0, "disagree": 1}}, "r²SCAN+rVV10 against r²SCAN": {"on_each_member's_sign": {"agree": 2, "disagree": 0}, "on_each_pair's_order": {"agree": 1, "disagree": 0}, "mean_difference": 0.11, "mean_absolute_difference_as_percent_of_the_mean_size": 1.8, "mean_absolute_difference_in_changes_between_members_as_percent_of_their_mean_size": 30.4}, "PBEsol against r²SCAN": {"on_each_member's_sign": {"agree": 2, "disagree": 0}, "on_each_pair's_order": {"agree": 0, "disagree": 0, "too_close_to_tell": 1}, "mean_difference": 0.09, "mean_absolute_difference_as_percent_of_the_mean_size": 4.5, "mean_absolute_difference_in_changes_between_members_as_percent_of_their_mean_size": 117.4}, "RPBE against r²SCAN": {"on_each_member's_sign": {"agree": 2, "disagree": 0}, "on_each_pair's_order": {"agree": 0, "disagree": 1}, "mean_difference": -0.565, "mean_absolute_difference_as_percent_of_the_mean_size": 9.4, "mean_absolute_difference_in_changes_between_members_as_percent_of_their_mean_size": 145.7}, "HSE06 against r²SCAN": {"on_each_member's_sign": {"agree": 2, "disagree": 0}, "on_each_pair's_order": {"agree": 1, "disagree": 0}, "mean_difference": 0.0, "mean_absolute_difference_as_percent_of_the_mean_size": 2.0, "mean_absolute_difference_in_changes_between_members_as_percent_of_their_mean_size": 52.2}}}]}